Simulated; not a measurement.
{"formula": "KYbGeSe4", "space_group": "P2_1", "property": "Bader charges", "method": {"name": "r²SCAN+rVV10, with Bader's analysis of the density", "program": "our DFT code", "known_error": "In our tests on over 100 crystals, our DFT code's and VASP's mean charges of an element differed by 0.01 e in the median, and by about 0.3 e at most, in perchlorates, where our DFT code's match a calculation with all the electrons."}, "notes": ["A Bader charge is not an oxidation state: in a salt it's usually smaller, and in an alloy it also counts how the atoms share the space.", "Our own script averages the atoms' charges, and gives any maximum of the density on a bond between two like atoms of a non-metal or metalloid to those atoms.", "Electrons between the atoms, as in an electride, count as an atom's unless the density has a maximum there.", "The values leave out spin–orbit coupling.", "The remaining notes are on the crystal's structure and ground state.", "r²SCAN binds trivalent Yb too weakly, by about 0.6 eV for each Yb atom beyond its usual error, and divalent YbCl₂ by 0.4, in our tests against measurement. It also puts Yb's filled 4f levels too high, which narrows the gap of a compound of divalent Yb or closes it.", "r²SCAN+rVV10 can give a metal moments that are too large, or that the real one lacks, and can choose the wrong order."], "caution": "The crystal's structure or ground state is in some doubt; see the notes after the results.", "structure": {"cell": {"a": 6.743, "b": 6.885, "c": 8.793, "beta": 107.86}, "sites": [["K", "2a", 0.246, 0, 0.0584], ["Yb", "2a", 0.2368, 0.9812, 0.5563], ["Ge", "2a", 0.2201, 0.5283, 0.3233], ["Se", "2a", -0.0105, 0.7487, 0.7083], ["Se", "2a", 0.0402, 0.2699, 0.7245], ["Se", "2a", 0.422, 0.5337, 0.1516], ["Se", "2a", 0.4406, 0.5913, 0.5818]], "relaxed_in": "r²SCAN+rVV10", "starting_structure": "a guess, made by putting other elements into another crystal's structure, and relaxing or resizing it with learned potentials"}, "values": {"mean_charges_e": {"K": 0.84, "Yb": 1.78, "Ge": 1.01, "Se": -0.9}, "mean_basin_volumes_Å3": {"K": 22.0, "Yb": 15.8, "Ge": 14.6, "Se": 35.5}}, "ground_state": {"method": "r²SCAN+rVV10", "program": "our DFT code", "energy_above_hull_meV_per_atom": 16, "magnetic_order": "antiferromagnetic"}, "notes_on_the_results": {"notes": ["The remaining notes are on the crystal's structure and ground state.", "The crystal's relaxation moved far from the starting structure.", "With an open 4f shell on Yb, the crystal may really have a gap: in our tests r²SCAN left none in NaYbS₂, to which HSE06 gave 2.2 eV."]}, "run_times": {"this_property": ["Our DFT code, r²SCAN+rVV10 single point with Bader charges (28 atoms, 120 k-points, spin-polarised): 15 min on 16 vCPUs (Intel Xeon)."]}}